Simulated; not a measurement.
{"fragment": "SiCl", "formula": "SiCl", "covered_by": "Si*, 18 in the cell, or 11.8 a nm²", "face": "TaSi₂(10-12)", "about": "Part of a network of reactions for the thermal atomic layer deposition of TaSi2 on itself. The slab was cut from the crystal at rev-vdW-DF2's lattice (a = 4.800, c = 6.586 Å), and is 7.6 Å thick, with its lowest 52% of atoms held and Si outermost. In rev-vdW-DF2 it had the lowest surface energy of 24 endings of 6 low-index faces that aren't polar, each in its smallest cell, at chemical potentials midway between those of the film's equilibria with its two neighbouring solids. In rev-vdW-DF2's tests of this slab with Cl, CO and an adatom, a finer k-mesh than the energies' moved an energy of adsorption by up to 0.009 eV (0.6%), a wider cell (where the site was the same) by 0.01 eV (0.7%), and more held layers by 0.06 eV (3.8%), where the percentages are of those energies' mean size.", "method": "Plane-wave PAW DFT in our DFT code. rev-vdW-DF2 made the structures and vibrations, from starts that learned potentials proposed, and r²SCAN+rVV10, optB88-vdW and RPBE are single points on those structures. optB88-vdW is close kin to rev-vdW-DF2, so their agreement shows little. RPBE has no dispersion, so it binds large fragments too weakly, to the slab and to each other. A star marks what is adsorbed. Energies are electronic, with no zero-point energy unless they say so. PET-MAD ran with D3 dispersion. The slab is Ta27Si60, with its lowest 45 atoms held, in a cell of 1.53 nm² by 25 Å, with a dipole correction. Its k-mesh is 2×2 shifted for structures and 3×3 shifted for energies, which are extrapolated from a Gaussian smearing of 0.2 eV. Each energy had a search for lower electronic states. rev-vdW-DF2's also tested for a magnet, and the other methods have spin only where it found one. In a bond or a structure the slab's atoms are marked (s) and the layer's (l), and z is from the slab's highest atom under the layer alone. Atoms count as bonded within 1.22 times the sum of their covalent radii plus 0.1 Å, and hollows of different stacking aren't told apart. Wavenumbers are with the slab held still, so by the reduced mass the stretch of a bond to one of its atoms is too low, by up to about half where that atom is much the lighter. The layer is held still too, so the stretch of a heavy atom's bond to one of its light atoms can be several times too low. The layer serves as the surface. Its atoms stay near their places in the lowest arrangement found in which all touch the slab, and none of the slab's moves by over about 1.8 Å. Each energy is taken against that layer alone. Whatever the equation names is added to the whole layer. Whether such a layer would form, or last at a process's temperature, isn't tested here.", "the_layer_alone_in_rev-vdW-DF2": {"copies_by_their_bonds": {"Si to 1 Si and 1 Ta": 5, "Si to 3 Si and 1 Ta": 4, "Si to 2 Si and 2 Ta": 4, "Si to 1 Si": 2, "Si to 4 Si and 2 Ta": 1, "Si to 1 Si and 2 Ta": 1, "no bond to the slab": 1}, "contacts_of_bonding_length_between_copies": {"Si–Si": 20}, "it_rebuilds_the_face": "It moves atoms of the slab by up to about 1.6 Å."}, "known_errors": ["Against 9 binding energies of H, O and small molecules on Ru, Rh and Ir, derived from measurements, the mean absolute error was 0.33 eV (29% of the mean size) in rev-vdW-DF2, 0.49 (43%) in r²SCAN+rVV10, 0.33 (29%) in optB88-vdW and 0.29 (25%) in RPBE. In rev-vdW-DF2, all of them were too strong. RPBE's error is mostly that of NH₃ and two alkanes, which it binds too weakly or not at all. In rev-vdW-DF2, 7 differences between them of over 0.2 eV (0.61 on average) were 25% off, and 100% had the right sign. So rev-vdW-DF2 missed our pass mark (0.2 eV and 25%, with differences under 50% off and 85% right in sign). Trends between faces are barely tested. No measured case had a halogen, a precursor or a large ligand, or was on Mo or a compound.", "That check is of clean faces. Among spectators only two values were checked, water's binding among O on Ru and CO's barrier to burning among O on Rh (with 0.44 of a layer, against the measured 0.5), and the mean absolute error was 0.18 eV (20% of the mean size) in rev-vdW-DF2, 0.33 (37%) in r²SCAN+rVV10, 0.18 (21%) in optB88-vdW and 0.27 (30%) in RPBE. These are too few for a pass.", "A lower arrangement may exist. A fragment that is no step's reactant has seldom had such a start.", "Of 161 random states and tops on covered faces, a search twice as long from another seed found one lower by over 0.1 eV for 29 (18%), by 1.12 eV at most, and only a higher one for 25. It found one for 1 of the 2 that had none.", "In 14 random cases with no spin in the narrower cells, VASP's r²SCAN+rVV10 gave the saddles' heights over their two ends within 0.008 eV of this program's on average (1.0% of their mean size), and 0.04 eV at worst."], "search": "The learned potential PET-MAD relaxed 40 starts, and then 16 changes to the lowest. Another learned potential relaxed the lowest again, with more starts. DFT relaxed 4 of the proposed structures.", "reaction": "SiH4(g) + HCl(g) → SiCl* + 2.5 H2(g)", "its_energy_eV": {"covered": {"rev-vdW-DF2": -1.34, "r²SCAN+rVV10": -1.38, "optB88-vdW": -1.38, "RPBE": -0.93, "range": "0.45 eV, 36% of their mean size (0.04 eV without RPBE)", "signs": "agree"}, "clean": {"rev-vdW-DF2": -1.59, "r²SCAN+rVV10": -1.6, "optB88-vdW": -1.46, "RPBE": -1.06}}, "rise_from_the_clean_face_eV": {"rev-vdW-DF2": 0.25, "r²SCAN+rVV10": 0.22, "optB88-vdW": 0.09, "RPBE": 0.14, "range": "0.16 eV, 91% of their mean size (0.16 eV without RPBE)", "signs": "agree"}, "in_rev-vdW-DF2": {"bonded": "Si to 4 Si", "bonded_on_the_clean_face": "Si to 2 Si and 2 Ta", "bonds_to_the_slab_Å": {"Si1–Si(l)": [2.31, 2.39, 2.42], "Si1–Si(s)": [2.9]}, "own_bonds_Å": {"Si1–Cl2": 2.09}, "bader_charge_e": -0.05, "bader_charges_e": {"Si1": 0.69, "Cl2": -0.74}, "work_function_eV": {"the_layer_alone": 4.92, "with_it": 4.89}, "wavenumbers_cm-1": "54 63 178 266 340 513", "structure_Å": "Si1 0.00 0.00 1.97; Cl2 0.10 0.82 3.89; Si(s) -0.28 -0.83 -0.79; Si(l) 0.34 1.51 0.10; Si(l) -2.09 -0.37 0.87; Si(l) 1.19 -1.74 1.03"}, "notes_on_the_results": {"doubts": ["SiCl* moves an atom of the slab or the layer by 1.11 Å, so it doesn't simply lie on the face as that was cut."]}, "run_times": ["a search for a fragment's layers with the learned potential PET-MAD (120 atoms): 3,167 s on 16 vCPUs (AMD EPYC).", "anneals by molecular dynamics, and relaxations with a learned potential, and not DFT (105 atoms): 94 s on one shared H100.", "relaxations with a learned potential, and not DFT, 2 runs (105 to 107 atoms): 2 to 7 s each on one shared H100.", "rev-vdW-DF2 relaxation of a slab in our DFT code, 9 runs (105 to 107 atoms): 73 to 629 s each on 16 vCPUs (AMD EPYC, Intel Xeon).", "rev-vdW-DF2 single point on a slab in our DFT code, with a search for lower electronic states, 4 runs (105 to 107 atoms): 61 to 586 s each on 16 vCPUs (AMD EPYC, Intel Xeon).", "a search for a fragment's poses with the learned potential PET-MAD (107 atoms): 210 s on 16 vCPUs (Intel Xeon).", "r²SCAN+rVV10 single point on a slab in our DFT code, with a search for lower electronic states, 2 runs (105 to 107 atoms): 172 to 624 s each on 16 vCPUs (AMD EPYC, Intel Xeon).", "optB88-vdW single point on a slab in our DFT code, with a search for lower electronic states, 2 runs (105 to 107 atoms): 89 to 97 s each on 16 vCPUs (AMD EPYC, Intel Xeon).", "RPBE single point on a slab in our DFT code, with a search for lower electronic states, 2 runs (105 to 107 atoms): 51 to 130 s each on 16 vCPUs (AMD EPYC, Intel Xeon).", "rev-vdW-DF2 force constants of an adsorbate by finite differences in our DFT code (107 atoms): 380 s on 16 vCPUs (Intel Xeon)."]}